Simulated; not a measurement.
{"formula": "C8H18Cl6N10P6", "space_group": "P-1", "property": "spin–orbit splittings at the band edges", "method": {"name": "r²SCAN with spin–orbit coupling", "program": "dft", "known_error": "In our tests on 11 semiconductors with no atom heavier than tellurium, r²SCAN's split-off energies were typically 5% under the measured ones (in Carrier and Wei, arXiv:cond-mat/0403409), while its gaps are usually too narrow, and its spin splittings have had only one test against measurement (Sakano et al., arXiv:1205.3005)."}, "notes": ["The bands, and so the gap, were made self-consistent with spin–orbit coupling, with no atom moved.", "The crystal has an inversion, which with time reversal keeps every level twofold, so no band's spins are split.", "Coordinates of k are in the reciprocal axes of the conventional cell.", "The remaining notes are on the crystal's structure and ground state.", "In a crystal of molecules, the gap in r²SCAN+rVV10 was typically 35 to 45% narrower than by G₀W₀ in our tests."], "structure": {"cell": {"a": 8.517, "b": 8.727, "c": 9.393, "alpha": 114.57, "beta": 94.56, "gamma": 114.29}, "sites": [["C", "2i", 0.0864, 0.0405, 0.3396], ["C", "2i", 0.1532, 0.0666, 0.1996], ["C", "2i", 0.2107, 0.3805, 0.5606], ["C", "2i", 0.3592, 0.1804, 0.254], ["H", "2i", 0.045, 0.967, 0.6636], ["H", "2i", 0.0712, 0.9055, 0.3296], ["H", "2i", 0.0713, 0.3484, 0.5538], ["H", "2i", 0.1018, 0.1456, 0.1639], ["H", "2i", 0.1029, 0.9247, 0.0919], ["H", "2i", 0.2569, 0.4508, 0.4871], ["H", "2i", 0.2944, 0.4796, 0.688], ["H", "2i", 0.4111, 0.1573, 0.149], ["H", "2i", 0.4068, 0.3349, 0.3237], ["P", "2i", 0.3218, 0.5972, 0.1694], ["P", "2i", 0.3959, 0.183, 0.5415], ["P", "2i", 0.4697, 0.0142, 0.7134], ["N", "2i", 0.214, 0.1988, 0.5019], ["N", "2i", 0.3504, 0.0011, 0.5674], ["N", "2i", 0.3802, 0.7761, 0.1407], ["N", "2i", 0.442, 0.1287, 0.36], ["N", "2i", 0.4477, 0.6122, 0.3123], ["Cl", "2i", 0.0688, 0.5087, 0.1934], ["Cl", "2i", 0.2713, 0.3635, 0.9576], ["Cl", "2i", 0.3, 0.8877, 0.82]], "relaxed_in": "r²SCAN+rVV10", "starting_structure": "a measured one from the Crystallography Open Database"}, "values": {"r²SCAN_gap_without_the_coupling_eV": 3.99, "r²SCAN_gap_with_the_coupling_eV": 3.99, "valence_top_at": "near k = (0.33, 0.08, −0.33)", "conduction_bottom_at": "near k = (−0.17, 0.17, 0.46)", "valence_spin_splitting_meV": 0, "valence_spin_splitting_coefficient_α_eV_Å": 0, "conduction_spin_splitting_meV": 0, "conduction_spin_splitting_coefficient_α_eV_Å": 0}, "ground_state": {"method": "r²SCAN+rVV10", "program": "dft", "energy_above_hull_meV_per_atom": 158, "magnetic_order": "none"}, "notes_on_the_results": {"notes": ["Without the coupling, neither edge is a threefold level that lies clear of the other bands, so no split-off energy is given."]}, "run_times": {"this_property": ["r²SCAN single point, 2 runs (48 atoms): 8 s (3×3×3 k-mesh) and 25 s (80 k-points) on 16 vCPUs.", "r²SCAN single point with band energies, 3 runs (48 atoms, 3×3×3 k-mesh): from 16 s (bands at 15 k-points) to 64 s (bands at 108 k-points) on 16 vCPUs (Intel Xeon), summing to 1.7 min.", "r²SCAN+SOC single point with band energies (48 atoms, 3×3×3 k-mesh, with a search for the band edges over many further k-points): 36 s on 16 vCPUs (Intel Xeon).", "Together these used 46 vCPU-minutes."]}}